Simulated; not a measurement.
{"material": "amorphous In₆₇Ga₃₃ oxide", "family": "amorphous oxide semiconductors", "design": {"base": "In", "second": "Ga", "second_percent": 33, "third": null, "third_percent": 0, "fourth": null, "fourth_percent": 0}, "nominal_atomic_percent": {"Ga": 13.2, "In": 26.8, "O": 60.0}, "method": "One cell of this glass, which learned potentials quenched from the melt and DFT then relaxed. One cell's values scatter about the glass's. Springs kept the hot anions from pairing. So fast a quench leaves more disorder than a real glass has, and the composition may really crystallise or unmix. VASP then calculated the cells in r²SCAN+rVV10 at one k-point, without spin. A cell counts as relaxed if no force is over 0.15 eV/Å. A learned potential proposes how the ions follow a strain or a field, and directions in which it slides are pinned. That can leave one cell's modulus a fifth too high. The moduli are Voigt's averages, an upper bound. Neighbours are counted within 1.32 times the cation's usual distance to its three nearest anions, and their means are over the cations. The mean bond length averages each kind of bond's median. The formation energy is from the elements' crystals and molecules, whose runs had their own cutoff and k-meshes, with no correction. The electrons' responses are plain r²SCAN's. ε∞ is from our DFT code, by perturbation theory on a 3×3×3 mesh, with the cells as VASP had relaxed them. The ions' part of κ is VASP's, with Born charges from a finite field at one k-point. The spectrum is VASP's, of independent electrons on a 3×3×3 mesh, with the empty bands raised by HSE06's shift. Tauc's line is fitted where α is 30,000 to 200,000 per cm, and no gap is given where it ends well below the cells' lowest transitions. The index is at 633 nm, from our DFT code's ε∞, with that spectrum's dispersion.", "check_against_measurements": {"summary": "Against measurements on dense films and bulk glasses of oxides and oxynitrides, this method's mean error, and its root-mean-square error in a change, were: density 1% low and 5% (45 cases); Young's modulus 18% low and 21% (29 cases); index 1% high and 3% (34 cases); dielectric constant κ 3% low and 37% (76 cases); Tauc gap 13% low and 23% (31 cases, and 1 with no value). Over amorphous materials of all sorts, they were 1% high and 2% for 50 bond lengths, and 1% high and 13% for 53 coordination numbers. No formation energy or thermal conductivity was compared. Those cases had ε∞ from VASP's finite field at one k-point, so the index and κ with our DFT code's ε∞ haven't been compared with measurements.", "properties": {"density": {"bar": "met", "least_change_taken_as_resolved": "12%"}, "Young's modulus": {"bar": "missed, with an error in a change of 21% (23% among films), against a bar of 11% and 64% for predicting no change", "least_change_taken_as_resolved": "26%"}, "refractive index": {"bar": "missed, with an error in a change of 4.1% among films, against a bar of 3.5% and 19% for predicting no change", "least_change_taken_as_resolved": "7%"}, "dielectric constant κ": {"bar": "missed, with an error in a change of 37% (45% among films), against a bar of 15% and 90% for predicting no change", "least_change_taken_as_resolved": "57%"}, "mean bond length": {"bar": "missed, with an error in a change of 2.7% among films, against a bar of 2% and 22% for predicting no change", "least_change_taken_as_resolved": "4%"}, "mean coordination number": {"bar": "missed, with an error in a change of 13% (15% among films), against a bar of 10% and 69% for predicting no change", "least_change_taken_as_resolved": "17%"}}}, "atoms_in_the_cell": {"Ga": 14, "In": 26, "O": 60}, "density_g_per_cm3": 6.425, "youngs_modulus_gpa": 91.875, "mean_coordination": 5.325, "mean_bond_length_angstrom": 2.077, "formation_energy_ev_per_atom": -1.848, "static_dielectric_constant": 15.119, "refractive_index": 2.123, "bulk_modulus_gpa": 89.03, "shear_modulus_gpa": 34.591, "electronic_dielectric_constant": 4.262, "hse06_gap_between_levels_at_gamma_ev": 2.361, "failures": [], "structure_from_the_learned_potential": {"cubic_cell_side_angstrom": 10.891, "positions_angstrom": {"Ga": [[0.042, 1.615, 8.269], [7.203, 4.829, 4.537], [7.847, 1.738, 3.736], [4.823, 3.027, 3.564], [10.645, 2.415, 2.139], [0.168, 10.696, 10.886], [8.176, 1.483, 6.787], [6.246, 9.773, 8.21], [4.872, 2.007, 7.748], [10.763, 1.029, 5.146], [4.643, 7.625, 10.309], [4.18, 7.852, 3.036], [4.704, 4.814, 9.104], [7.067, 6.765, 9.46]], "In": [[8.086, 0.465, 0.013], [0.536, 4.403, 10.504], [10.285, 9.19, 2.604], [2.334, 2.036, 10.42], [4.672, 10.211, 0.635], [5.44, 2.225, 0.31], [3.918, 4.978, 5.848], [8.02, 3.627, 8.852], [9.492, 9.717, 8.358], [9.043, 6.724, 6.807], [1.541, 7.894, 0.548], [6.923, 7.374, 2.159], [10.878, 4.279, 5.904], [1.872, 6.242, 4.021], [5.451, 7.656, 5.806], [8.264, 9.448, 5.129], [9.762, 7.037, 10.422], [2.718, 1.684, 5.676], [2.225, 0.375, 2.667], [5.107, 10.453, 4.381], [1.674, 6.486, 7.874], [8.347, 4.194, 1.083], [2.991, 9.996, 8.492], [3.802, 5.071, 1.61], [0.858, 9.174, 5.732], [9.793, 6.251, 3.318]], "O": [[7.443, 7.876, 6.198], [7.64, 9.879, 9.463], [5.846, 8.539, 3.867], [5.181, 9.629, 6.534], [9.324, 4.807, 10.073], [6.587, 3.081, 4.239], [9.515, 10.474, 1.176], [0.833, 2.42, 6.145], [3.826, 9.742, 2.697], [7.09, 0.144, 4.177], [5.548, 8.379, 0.839], [3.471, 0.859, 7.426], [6.706, 2.201, 7.693], [0.74, 1.469, 0.885], [0.29, 4.874, 3.898], [10.444, 4.113, 1.449], [3.556, 7.338, 4.78], [6.546, 5.105, 8.763], [5.886, 5.591, 5.555], [2.651, 6.903, 2.096], [2.436, 3.956, 0.461], [4.272, 3.003, 6.279], [1.182, 9.76, 1.524], [8.579, 8.067, 3.321], [6.325, 0.538, 1.093], [7.897, 5.349, 2.822], [5.275, 3.537, 1.831], [1.888, 5.437, 5.995], [9.831, 0.694, 9.586], [3.159, 8.694, 10.325], [1.033, 2.979, 9.043], [1.023, 6.391, 9.957], [4.545, 5.835, 10.613], [10.079, 10.296, 4.413], [7.87, 10.579, 6.97], [4.497, 2.949, 9.393], [3.503, 4.31, 3.8], [0.696, 1.698, 3.527], [4.024, 1.376, 3.934], [0.439, 7.802, 4.121], [9.377, 2.646, 7.667], [4.919, 10.601, 9.318], [1.574, 0.26, 9.527], [8.746, 2.284, 2.257], [3.697, 5.686, 7.888], [7.471, 2.714, 10.663], [9.026, 1.912, 5.171], [5.722, 7.873, 8.805], [1.935, 10.752, 4.872], [5.189, 6.331, 2.595], [8.836, 5.181, 5.37], [10.649, 5.598, 7.504], [9.977, 8.573, 6.632], [8.619, 7.377, 8.736], [10.758, 8.934, 10.007], [7.71, 6.577, 0.325], [10.533, 7.228, 1.483], [10.779, 0.224, 7.012], [2.048, 8.496, 7.364], [3.589, 1.098, 0.913]]}}, "structure_relaxed_by_dft": {"cubic_cell_side_angstrom": 10.835, "positions_angstrom": {"Ga": [[0.099, 1.608, 8.197], [7.153, 4.778, 4.537], [7.818, 1.707, 3.66], [4.802, 3.002, 3.52], [10.618, 2.519, 2.159], [0.163, 10.691, 10.833], [8.163, 1.478, 6.71], [6.25, 9.781, 8.156], [4.857, 1.925, 7.743], [10.747, 0.975, 5.103], [4.636, 7.597, 10.236], [4.11, 7.792, 3.087], [4.697, 4.791, 9.027], [7.027, 6.755, 9.41]], "In": [[8.056, 0.508, 0.022], [0.523, 4.383, 10.451], [10.229, 9.121, 2.579], [2.346, 2.052, 10.346], [4.682, 10.162, 0.664], [5.412, 2.207, 0.294], [3.881, 4.915, 5.84], [8.004, 3.614, 8.76], [9.456, 9.668, 8.315], [8.969, 6.675, 6.783], [1.547, 7.884, 0.543], [6.878, 7.335, 2.165], [10.726, 4.172, 5.963], [1.841, 6.089, 4.018], [5.372, 7.608, 5.869], [8.211, 9.36, 5.091], [9.735, 6.991, 10.352], [2.713, 1.687, 5.631], [2.227, 0.395, 2.643], [5.082, 10.39, 4.37], [1.649, 6.428, 7.828], [8.243, 4.208, 1.048], [2.987, 9.954, 8.444], [3.773, 5.057, 1.588], [0.873, 9.066, 5.684], [9.763, 6.151, 3.236]], "O": [[7.368, 7.842, 6.223], [7.621, 9.847, 9.442], [5.8, 8.464, 3.91], [5.11, 9.624, 6.521], [9.285, 4.769, 9.992], [6.552, 3.026, 4.217], [9.462, 10.426, 1.177], [0.842, 2.358, 6.159], [3.807, 9.665, 2.677], [7.059, 0.122, 4.144], [5.641, 8.364, 0.753], [3.388, 0.864, 7.395], [6.697, 2.18, 7.643], [0.711, 1.555, 0.856], [0.231, 4.744, 3.941], [10.358, 4.233, 1.478], [3.484, 7.263, 4.817], [6.533, 5.094, 8.681], [5.824, 5.558, 5.521], [2.599, 6.856, 2.105], [2.41, 3.944, 0.482], [4.296, 2.953, 6.251], [1.185, 9.745, 1.512], [8.533, 7.994, 3.315], [6.315, 0.56, 1.154], [7.829, 5.313, 2.832], [5.276, 3.544, 1.798], [1.842, 5.305, 6.002], [9.775, 0.752, 9.527], [3.181, 8.71, 10.292], [1.065, 3.014, 8.96], [1.051, 6.367, 9.916], [4.528, 5.808, 10.546], [10.029, 10.21, 4.369], [7.814, 10.52, 6.926], [4.454, 2.939, 9.341], [3.452, 4.272, 3.768], [0.736, 1.727, 3.51], [3.995, 1.351, 3.888], [0.442, 7.687, 4.091], [9.378, 2.682, 7.553], [4.939, 10.684, 9.26], [1.559, 0.29, 9.464], [8.716, 2.3, 2.19], [3.707, 5.722, 7.832], [7.409, 2.716, 10.565], [9.017, 1.896, 5.089], [5.686, 7.869, 8.708], [1.894, 10.691, 4.841], [5.136, 6.315, 2.562], [8.745, 5.078, 5.434], [10.561, 5.566, 7.521], [9.93, 8.498, 6.581], [8.581, 7.387, 8.706], [10.729, 8.905, 9.954], [7.666, 6.476, 0.334], [10.478, 7.204, 1.464], [10.697, 0.18, 6.977], [2.05, 8.438, 7.342], [3.569, 1.095, 0.919]]}}, "run_times": ["melt and quench on the learned potential PET-MAD-S 1.6, 5 runs (100 atoms): 5,705 to 9,608 s each on 4 vCPUs (AMD EPYC, Intel Xeon).", "r²SCAN response to a field in our DFT code, 4 runs (100 atoms): 27 to 30 s each on one H100."]}